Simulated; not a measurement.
{"formula": "MgCd4O5", "space_group": "I-4", "property": "relaxed structure and formation energy", "method": {"name": "r²SCAN", "program": "dft", "known_error": "On oxides and halides in our tests, it missed measured formation enthalpies by 0.07 eV per atom and volumes by 1% on average. Its competing phases and elements may have used any of our builds. Put on one zero, their energies agreed within 0.13 meV per atom in nine of ten, but about one magnetic run in fifty ended in another state."}, "notes": ["A learned potential took the relaxation's first steps, and DFT finished it. No distortion of lower symmetry was looked for, except any that an order of spins or orbitals brings, so the crystal may be unstable against one.", "The hull is built from a list of measured and predicted phases of these elements, in the same method. Most of those were relaxed by a learned potential and then loosely by DFT, which in a few left the potential's cell as it was.", "A label such as O1 counts that element's sites, in the structure's order.", "The formation energy is relative to hcp Mg, hcp Cd and O₂ molecules.", "The gap of an oxide of Zn, Cd, In or tetravalent Sn in r²SCAN is often half the real one."], "caution": "Some of these results are doubtful; see the notes after them.", "values": {"formation_energy_eV_per_atom": -1.498, "energy_above_hull_meV_per_atom": 102, "cohesive_energy_eV_per_atom": 3.52, "band_gap_eV": 0.68, "gap_is_direct": true, "least_direct_gap_eV": 0.68, "density_g_per_cm3": 6.02, "volume_Å3_per_atom": 15.27, "magnetic_order": "none", "dimensions_of_bonding": 3, "is_polar": false, "nearest_neighbours_Å": {"Mg–O": 1.97, "Cd–O": 2.19}, "neighbours": {"Mg": "4 O at 1.97 Å [MgO₄ tetrahedron]", "Cd": "4 O (1 at 2.19 and 3 at 2.20 Å) [CdO₄ tetrahedron, angles 106 to 113°]", "O1": "4 Cd at 2.19 Å", "O2": "1 Mg at 1.97 Å and 3 Cd at 2.20 Å"}, "shortest_distances_of_other_pairs_Å": {"Cd–Cd": 3.46, "Mg–Cd": 3.48}, "lowest_mixture_of_other_formulas": [{"formula": "CdO", "space_group": "Fm-3m", "share_of_atoms": 0.8, "formation_energy_eV_per_atom": -1.257, "structure_is_from": "the Materials Project"}, {"formula": "MgO", "space_group": "Fm-3m", "share_of_atoms": 0.2, "formation_energy_eV_per_atom": -2.973, "structure_is_from": "the Materials Project"}], "energy_above_that_mixture_meV_per_atom": 102}, "structure": {"cell": {"a": 7.83, "c": 4.981}, "sites": [["Mg", "2a", 0, 0, 0], ["Cd", "8g", 0.1029, 0.2948, 0.5019], ["O", "2c", 0, 0.5, 0.25], ["O", "8g", 0.0898, 0.8146, 0.7725]], "relaxed_in": "r²SCAN", "before_relaxation": {"source": "a calculated one, made by putting other elements into a structure from the Materials Project or the Crystallography Open Database and relaxing it with the learned potential PET-OMat", "space_group": "I-4", "cell": {"a": 7.962, "c": 5.037}, "sites": [["Mg", "2a", 0, 0, 0], ["Cd", "8g", 0.1026, 0.2954, 0.5025], ["O", "2c", 0, 0.5, 0.25], ["O", "8g", 0.0901, 0.8151, 0.7724]]}}, "notes_on_the_results": {"notes": ["With a gap as narrow as this crystal's, r²SCAN can put the wrong valley lowest, as it does in Ge.", "Through its 4 O, Mg shares corners with 12 Cd. Through its 4 O, Cd shares corners with 3 Mg and 9 Cd (Cd–O–Cd 104 to 110°).", "Another structure of this formula, one from Alexandria in space group I4/m, lies 56 meV per atom below the crystal. That structure has a formation energy of −1.555 eV per atom and 12.4 Å³ per atom, and is listed with 10 atoms in its primitive cell. On its own mesh of k-points, that structure's gap is 0.6 eV in r²SCAN (a full calculation, which looks between those k-points, may find it up to 1 eV narrower, or closed).", "No moments survive from a start with parallel spins.", "The band gap is direct, at Γ."]}, "run_times": {"relaxation_and_ground_state": ["r²SCAN single point, 2 runs (10 atoms): 10 s (256 k-points) and 12 s (81 k-points, spin-polarised) on 4 vCPUs (AMD EPYC).", "r²SCAN relaxation (10 atoms, 160 k-points, 5 steps): 16 s on 4 vCPUs (AMD EPYC).", "r²SCAN single point with band energies, 2 runs (10 atoms, 160 k-points): 7 s (bands at 3 k-points) and 22 s (bands at 112 k-points) on 4 vCPUs (AMD EPYC).", "Together these used 4.5 vCPU-minutes."]}}